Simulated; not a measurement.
{"material": "amorphous SiO₂/largely crystalline HfO₂ with an oxide layer of 50% Ba and 50% Mg, at 10.9×10¹⁴ cations/cm²", "family": "thinner and thicker dipole layers between amorphous silica and largely crystalline hafnia", "design": {"dopant": "Ba", "codopant": "Mg", "share": 50, "cations": 12}, "added_cations_1e14_per_cm2": {"Ba": 5.44, "Mg": 5.44}, "method": "Learned potentials made this structure. NEP89 quenched the two films, and PET-MAD relaxed them, and then, with every mass set to 25 u, melted the middle of the stack at 5000 K, held it at 3200 K for 4.5 ps, cooled it to 1400 K in 9 ps and then to 100 K, and relaxed it. r²SCAN at 500 eV (PAW, Γ point, dipole correction) then relaxed it for up to 12 steps, towards 0.12 eV/Å. Atoms tagged 0 stayed where the potentials put them, and those tagged 2 moved as one body. The undoped stacks' and crystalline oxides' values were calculated beforehand in the DFT code, with the same PAW files. A threshold shift is the vacuum step of a blank, which is the same stack with a layer of HfO₂, less this stack's. The blank's layer has as many cations as this one. What HSE06 adds to the blank is taken from a blank with eight. No cell was tested for whether bonds still join the silica to the hafnia.", "check_against_measurements": "At this dose the method failed its check. With La, Al and Y, mean shifts from the blank were 0.37 V off, where predicting no shift gives 0.29, though the three came out in the measured order. From the stack with no layer, which wasn't the check's zero, they were 0.20 V off. The measured values were interpolated or scaled from other doses, and the other elements and quantities are unchecked at this one. No measured shift was compared for Ba. Measured with Mg alone, in other stacks: −0.2 V (Ritzenthaler et al., ICICDT 2015) and −0.5 V (Sato et al., VLSI Symposium 2008), both at unknown doses.", "limits": "There is no silicon channel, gate metal or fixed charge, and the layer was put at the interface by hand. The potentials have no explicit long-range electrostatics. PET-MAD's energies favour large dipoles more than r²SCAN's do, so it probably exaggerates differences between layers. The slab's free faces can set its gap. The melt's height is fixed by an assumed volume for each oxide, which the added thickness mostly repeats.", "note": "This is one small glass. Its step scatters from glass to glass by 0.6 to 1.2 V, depending on the layer, so only the mean of many is a prediction. A state's shares are as the DFT code divides it among the atoms, and another division would give other shares.", "zero_of_the_shifts": "The blank only adds HfO₂ to HfO₂, which should shift nothing, yet its vacuum step lies 0.41 ± 0.05 V from that of the stack with no layer, for an unknown cause. So the zero of these shifts is unsure by about that much, and those from the blank were mostly more negative than the measured ones.", "threshold_shift_of_all_cells_V": {"mean": -1.386, "standard_error": 0.094, "cells": 127, "mean_from_the_stack_with_no_layer": -0.976}, "r2SCAN": {"vacuum_step_hafnia_less_silica_eV": 0.868, "slab_gap_eV": 3.444, "highest_filled_state_shares": {"Si": 0.0, "O": 0.95, "Hf": 0.04, "Mg": 0.0, "Ba": 0.0}, "lowest_empty_state_shares": {"Si": 0.23, "O": 0.7, "Hf": 0.0, "Mg": 0.01, "Ba": 0.06}, "threshold_shift_V": -2.593, "largest_force_left_eV_per_angstrom": 0.118, "dopants": {"Ba": {"effective_coordination_number": 5.69, "oxygen_bond_angstrom": 2.696, "share_of_its_oxygens_on_Si": 0.59, "share_of_its_oxygens_on_Hf": 0.44}, "Mg": {"effective_coordination_number": 4.48, "oxygen_bond_angstrom": 2.003, "share_of_its_oxygens_on_Si": 0.62, "share_of_its_oxygens_on_Hf": 0.54}}, "Si_O_Si_bridges": 39, "oxygens_on_one_Si": 18, "O_O_bonds": 0}, "structure_from_the_learned_potentials": {"cell_angstrom": [10.5, 10.5, 30.0], "elements": "Si Si O O O O Si Si O Si Si Si O O Si O O O O O Si Si Si O Si Si O O Si Si O Si O O O O O Si Si O O O O O O O O O O O Si O Si O O O Si O O O Si O O O O O O O O Si Si O O O O O O O O Hf Hf O Hf Hf O O Hf O O Hf Hf O O O Hf O O O O O O O Hf O O Hf Hf Hf Hf O O Hf Hf O O O Hf Hf O O O O O O Hf O O Hf Hf O O O O Hf O O Hf O O O Hf O Hf O Mg Ba O Ba Ba Mg Mg O O O O Ba Ba O Ba Mg O O O O Mg O Mg O", "tags": "010100010111011111010101011000001110111100011011101101011010000110011010122222112222222112211212121211111112222112212221112122121212211111221111111111111111111111111111", "positions_angstrom": [[0.085, 1.847, 6.302], [1.06, 8.15, 9.33], [5.733, 1.923, 8.964], [8.74, 2.015, 12.187], [9.48, 2.924, 5.67], [9.494, 8.159, 6.242], [8.336, 3.964, 6.297], [2.09, 8.464, 12.24], [6.788, 7.422, 6.012], [5.756, 4.484, 11.789], [6.804, 2.099, 10.13], [0.246, 4.439, 13.964], [6.843, 3.628, 5.723], [4.378, 6.38, 16.996], [4.87, 7.281, 11.117], [5.017, 3.766, 12.998], [6.611, 3.622, 10.714], [2.499, 9.826, 13.007], [8.656, 5.58, 6.193], [0.294, 8.836, 15.403], [0.212, 9.227, 6.593], [10.019, 2.869, 11.66], [4.4, 2.756, 8.569], [8.567, 9.191, 17.113], [8.275, 7.118, 6.674], [8.828, 7.375, 9.74], [1.594, 8.89, 10.66], [4.267, 8.167, 5.23], [3.259, 9.254, 5.981], [3.869, 7.798, 8.349], [1.657, 8.867, 5.869], [5.261, 3.991, 5.984], [8.759, 8.768, 10.581], [6.964, 5.279, 12.716], [1.278, 7.283, 12.897], [4.216, 2.88, 5.359], [6.225, 7.653, 11.895], [8.979, 9.062, 12.229], [7.536, 6.686, 12.111], [3.571, 3.178, 9.863], [1.594, 2.156, 5.753], [10.28, 0.24, 6.106], [2.362, 7.375, 8.777], [4.817, 7.958, 9.644], [3.552, 7.708, 11.889], [8.092, 7.309, 8.294], [8.245, 1.711, 9.469], [4.868, 5.635, 11.017], [6.442, 1.124, 11.367], [3.715, 9.208, 7.551], [7.475, 1.083, 12.66], [8.602, 7.576, 12.917], [5.203, 6.975, 5.91], [10.006, 4.278, 12.501], [8.313, 3.641, 7.878], [10.376, 9.682, 12.544], [9.82, 9.751, 16.281], [0.012, 2.103, 7.903], [10.428, 7.015, 9.583], [4.516, 6.73, 7.349], [3.172, 1.799, 6.03], [5.078, 5.465, 5.284], [3.427, 1.845, 7.641], [8.116, 6.254, 10.655], [9.955, 3.446, 10.09], [3.462, 0.288, 5.473], [4.916, 3.97, 7.596], [2.716, 7.154, 18.809], [7.797, 10.019, 12.803], [9.313, 2.744, 8.772], [3.014, 7.262, 17.186], [0.502, 9.185, 8.211], [0.68, 5.672, 20.351], [4.344, 4.24, 22.957], [1.867, 2.484, 24.715], [4.676, 5.989, 24.768], [9.926, 2.482, 24.769], [1.868, 5.987, 24.715], [5.66, 9.716, 16.847], [9.216, 4.458, 16.383], [3.234, 9.486, 23.242], [7.116, 9.488, 24.713], [5.821, 7.735, 24.343], [0.57, 4.232, 24.344], [4.344, 0.737, 22.958], [1.816, 7.737, 22.756], [0.569, 7.733, 24.343], [2.646, 9.411, 21.001], [0.126, 10.393, 17.591], [0.572, 0.732, 24.344], [8.484, 9.485, 23.241], [1.876, 0.882, 15.561], [8.273, 6.063, 21.154], [9.596, 0.734, 22.957], [4.663, 2.74, 18.782], [7.066, 7.733, 22.756], [5.933, 4.266, 18.731], [1.867, 9.485, 24.715], [3.196, 8.894, 17.041], [7.118, 5.988, 24.716], [0.104, 8.067, 19.691], [5.627, 9.626, 20.635], [6.928, 4.314, 20.579], [8.195, 0.829, 19.06], [5.79, 2.609, 20.701], [1.853, 7.543, 20.572], [2.117, 4.235, 20.6], [3.233, 5.989, 23.242], [5.819, 0.735, 24.344], [4.676, 9.486, 24.768], [7.114, 2.485, 24.713], [4.713, 9.655, 18.569], [9.274, 9.538, 19.211], [9.927, 5.983, 24.766], [1.816, 4.236, 22.758], [5.777, 5.964, 20.727], [8.483, 2.483, 23.242], [8.484, 5.984, 23.241], [4.674, 2.489, 24.77], [8.66, 4.255, 19.389], [3.085, 2.434, 21.13], [9.648, 2.752, 17.45], [9.594, 4.231, 22.958], [8.32, 2.418, 21.143], [3.234, 2.488, 23.241], [7.066, 0.735, 22.757], [2.984, 0.571, 18.817], [5.819, 4.237, 24.345], [9.527, 2.363, 19.491], [7.064, 4.237, 22.759], [10.375, 3.254, 15.002], [1.816, 0.738, 22.757], [9.595, 7.734, 22.954], [9.447, 6.212, 19.496], [8.059, 7.76, 19.194], [3.093, 6.008, 21.158], [6.796, 0.81, 20.637], [5.662, 0.922, 18.874], [4.345, 7.738, 22.955], [9.926, 9.483, 24.768], [1.93, 0.81, 20.555], [0.89, 2.773, 19.945], [6.647, 7.805, 20.649], [8.206, 9.544, 21.053], [0.797, 10.379, 14.102], [2.629, 0.906, 10.692], [0.029, 0.427, 20.148], [4.254, 0.247, 14.922], [7.192, 1.308, 16.681], [0.232, 1.764, 16.143], [4.529, 5.923, 19.102], [4.659, 2.42, 16.824], [9.989, 5.636, 14.785], [1.803, 4.625, 13.735], [3.251, 4.227, 18.965], [2.088, 4.96, 11.264], [6.855, 7.281, 16.814], [6.784, 1.694, 13.965], [3.488, 4.385, 15.642], [0.776, 7.109, 14.791], [9.506, 0.501, 15.293], [1.963, 6.578, 16.2], [5.404, 7.803, 18.963], [9.333, 6.054, 17.492], [2.001, 10.379, 17.246], [0.938, 2.183, 11.828], [6.711, 3.644, 14.104], [7.417, 4.26, 15.748]]}, "structure_after_r2SCAN": {"cell_angstrom": [10.5, 10.5, 30.0], "elements": "Si Si O O O O Si Si O Si Si Si O O Si O O O O O Si Si Si O Si Si O O Si Si O Si O O O O O Si Si O O O O O O O O O O O Si O Si O O O Si O O O Si O O O O O O O O Si Si O O O O O O O O Hf Hf O Hf Hf O O Hf O O Hf Hf O O O Hf O O O O O O O Hf O O Hf Hf Hf Hf O O Hf Hf O O O Hf Hf O O O O O O Hf O O Hf Hf O O O O Hf O O Hf O O O Hf O Hf O Mg Ba O Ba Ba Mg Mg O O O O Ba Ba O Ba Mg O O O O Mg O Mg O", "tags": "010100010111011111010101011000001110111100011011101101011010000110011010122222112222222112211212121211111112222112212221112122121212211111221111111111111111111111111111", "positions_angstrom": [[0.085, 1.847, 6.302], [1.064, 8.156, 9.332], [5.733, 1.923, 8.964], [8.797, 1.945, 12.135], [9.48, 2.924, 5.67], [9.494, 8.159, 6.242], [8.336, 3.964, 6.297], [2.103, 8.418, 12.211], [6.788, 7.422, 6.012], [5.809, 4.448, 11.758], [6.83, 2.077, 10.114], [0.313, 4.378, 13.959], [6.843, 3.628, 5.723], [4.437, 6.251, 16.915], [4.897, 7.241, 11.095], [5.027, 3.688, 12.907], [6.687, 3.606, 10.684], [2.553, 9.757, 12.99], [8.656, 5.58, 6.193], [0.378, 8.752, 15.326], [0.212, 9.227, 6.593], [10.063, 2.829, 11.642], [4.4, 2.756, 8.569], [8.663, 9.083, 17.054], [8.275, 7.118, 6.674], [8.835, 7.361, 9.742], [1.622, 8.902, 10.643], [4.267, 8.167, 5.23], [3.259, 9.254, 5.981], [3.869, 7.798, 8.349], [1.657, 8.867, 5.869], [5.261, 3.991, 5.984], [8.765, 8.751, 10.578], [6.97, 5.258, 12.718], [1.279, 7.234, 12.839], [4.216, 2.88, 5.359], [6.239, 7.628, 11.89], [9.009, 9.034, 12.227], [7.554, 6.657, 12.111], [3.588, 3.177, 9.864], [1.594, 2.156, 5.753], [10.28, 0.24, 6.106], [2.362, 7.375, 8.777], [4.834, 7.951, 9.63], [3.554, 7.633, 11.841], [8.092, 7.309, 8.294], [8.252, 1.679, 9.419], [4.938, 5.602, 10.965], [6.48, 1.098, 11.35], [3.715, 9.208, 7.551], [7.519, 1.059, 12.647], [8.621, 7.551, 12.907], [5.203, 6.975, 5.91], [10.057, 4.212, 12.507], [8.313, 3.641, 7.878], [10.412, 9.649, 12.513], [9.905, 9.647, 16.221], [0.012, 2.103, 7.903], [10.435, 7.016, 9.568], [4.516, 6.73, 7.349], [3.172, 1.799, 6.03], [5.078, 5.465, 5.284], [3.427, 1.845, 7.641], [8.133, 6.23, 10.65], [9.948, 3.436, 10.086], [3.462, 0.288, 5.473], [4.916, 3.97, 7.596], [2.86, 7.083, 18.776], [7.824, 9.99, 12.799], [9.313, 2.744, 8.772], [3.11, 7.175, 17.148], [0.502, 9.185, 8.211], [0.825, 5.561, 20.308], [4.509, 4.12, 22.904], [2.032, 2.365, 24.662], [4.841, 5.87, 24.715], [10.091, 2.363, 24.716], [2.032, 5.867, 24.662], [5.759, 9.605, 16.833], [9.278, 4.356, 16.363], [3.398, 9.367, 23.188], [7.281, 9.368, 24.66], [5.986, 7.616, 24.29], [0.735, 4.112, 24.291], [4.509, 0.618, 22.905], [1.981, 7.618, 22.703], [0.734, 7.614, 24.29], [2.801, 9.297, 20.934], [0.221, 10.302, 17.518], [0.737, 0.613, 24.291], [8.649, 9.366, 23.188], [1.972, 0.823, 15.538], [8.431, 5.953, 21.102], [9.761, 0.614, 22.904], [4.789, 2.619, 18.818], [7.231, 7.613, 22.703], [6.043, 4.148, 18.719], [2.032, 9.365, 24.662], [3.303, 8.801, 16.978], [7.283, 5.869, 24.663], [0.248, 7.954, 19.632], [5.775, 9.498, 20.596], [7.085, 4.203, 20.543], [8.327, 0.71, 19.011], [5.951, 2.49, 20.675], [1.985, 7.431, 20.537], [2.244, 4.122, 20.556], [3.398, 5.869, 23.189], [5.984, 0.616, 24.291], [4.84, 9.366, 24.715], [7.279, 2.365, 24.66], [4.823, 9.536, 18.568], [9.404, 9.409, 19.161], [10.092, 5.864, 24.713], [1.981, 4.116, 22.705], [5.932, 5.844, 20.693], [8.648, 2.363, 23.19], [8.648, 5.864, 23.188], [4.838, 2.37, 24.717], [8.803, 4.14, 19.346], [3.26, 2.325, 21.041], [9.744, 2.652, 17.415], [9.759, 4.112, 22.905], [8.481, 2.297, 21.093], [3.398, 2.368, 23.188], [7.231, 0.616, 22.704], [3.106, 0.456, 18.775], [5.983, 4.118, 24.292], [9.665, 2.234, 19.452], [7.229, 4.118, 22.706], [10.522, 3.184, 15.006], [1.981, 0.618, 22.704], [9.76, 7.615, 22.901], [9.592, 6.105, 19.455], [8.19, 7.634, 19.139], [3.249, 5.883, 21.081], [6.948, 0.683, 20.602], [5.781, 0.8, 18.862], [4.51, 7.618, 22.902], [10.091, 9.364, 24.715], [2.062, 0.698, 20.519], [1.029, 2.648, 19.908], [6.795, 7.677, 20.61], [8.362, 9.424, 20.994], [0.861, 10.312, 14.086], [2.793, 0.889, 10.835], [0.174, 0.304, 20.078], [4.36, 0.192, 14.974], [7.297, 1.182, 16.681], [0.303, 1.655, 16.124], [4.639, 5.818, 19.095], [4.769, 2.302, 16.826], [10.033, 5.56, 14.765], [1.867, 4.606, 13.73], [3.337, 4.098, 18.867], [2.144, 4.949, 11.303], [6.936, 7.149, 16.802], [6.824, 1.669, 13.946], [3.218, 4.156, 15.959], [0.849, 7.01, 14.773], [9.587, 0.41, 15.24], [1.979, 6.508, 16.237], [5.529, 7.676, 18.918], [9.466, 5.938, 17.452], [2.103, 10.282, 17.221], [0.992, 2.156, 11.765], [6.586, 3.594, 14.186], [7.477, 4.206, 15.736]]}, "run_times": ["melt and quench of 2 cells with the learned potential PET-MAD, 64 runs (168 atoms): 2,081 to 5,093 s each on 4 vCPUs (AMD EPYC, Intel Xeon).", "r²SCAN relaxation, 127 runs (168 atoms): 87 to 958 s each on 16 vCPUs (AMD EPYC, Intel Xeon).", "HSE06 single point, 4 runs (168 atoms): 447 to 773 s each on 16 vCPUs (AMD EPYC, Intel Xeon)."]}